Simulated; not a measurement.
{"material": "amorphous SiO₂/largely crystalline HfO₂ with an oxide layer of 75% Li and 25% Ga", "family": "dipole layers between amorphous silica and largely crystalline hafnia", "design": {"dopant": "Li", "codopant": "Ga", "share": 25}, "added_cations_1e14_per_cm2": {"Ga": 1.81, "Li": 5.44}, "method": "Learned potentials made this structure. NEP89 quenched the two films, and PET-MAD relaxed them, and then, with every mass set to 25 u, melted the middle of the stack at 5000 K, held it at 3200 K for 4.5 ps, cooled it to 1400 K in 9 ps and then to 100 K, and relaxed it. r²SCAN at 500 eV (PAW, Γ point, dipole correction) then relaxed it for up to 12 steps, towards 0.12 eV/Å. Atoms tagged 0 stayed where the potentials put them, and those tagged 2 moved as one body. The undoped stacks' and crystalline oxides' values were calculated beforehand in the DFT code, with the same PAW files. A threshold shift is the vacuum step of a blank, which is the same stack with a layer of HfO₂, less this stack's.", "check_against_measurements": "This method missed its check: for six elements, differences between mean shifts were 0.32 V off, where 0.25 was allowed and predicting no change gives 0.44. That supports a large change's direction, and not its size. The other quantities are unchecked. No measured shift was compared for Ga. No measured shift was compared for Li.", "limits": "There is no silicon channel, gate metal or fixed charge, and the layer was put at the interface by hand. The potentials have no explicit long-range electrostatics. PET-MAD's energies favour large dipoles more than r²SCAN's do, so it probably exaggerates differences between layers. The slab's free faces can set its gap. The melt's height is fixed by an assumed volume for each oxide, which the added thickness mostly repeats.", "note": "This is one small glass. Its step scatters from glass to glass by 0.6 to 1.2 V, depending on the layer, so only the mean of many is a prediction. A state's shares are as the DFT code divides it among the atoms, and another division would give other shares.", "zero_of_the_shifts": "The blank only adds HfO₂ to HfO₂, which should shift nothing, yet its vacuum step lies 0.26 ± 0.05 V from that of the stack with no layer, for an unknown cause. So the zero of these shifts is unsure by about that much, and those from the blank were mostly more negative than the measured ones.", "threshold_shift_of_all_cells_V": {"mean": -0.715, "standard_error": 0.075, "cells": 126, "mean_from_the_stack_with_no_layer": -0.449}, "r2SCAN": {"vacuum_step_hafnia_less_silica_eV": -1.636, "slab_gap_eV": 3.185, "highest_filled_state_shares": {"Si": 0.05, "O": 0.92, "Hf": 0.0, "Ga": 0.0, "Li": 0.03}, "lowest_empty_state_shares": {"Si": 0.0, "O": 0.47, "Hf": 0.53, "Ga": 0.0, "Li": 0.0}, "threshold_shift_V": 0.092, "largest_force_left_eV_per_angstrom": 0.108, "dopants": {"Ga": {"effective_coordination_number": 4.35, "oxygen_bond_angstrom": 1.864, "share_of_its_oxygens_on_Si": 0.38, "share_of_its_oxygens_on_Hf": 0.5}, "Li": {"effective_coordination_number": 2.96, "oxygen_bond_angstrom": 1.985, "share_of_its_oxygens_on_Si": 0.57, "share_of_its_oxygens_on_Hf": 0.57}}, "Si_O_Si_bridges": 39, "oxygens_on_one_Si": 18, "O_O_bonds": 0}, "structure_from_the_learned_potentials": {"cell_angstrom": [10.5, 10.5, 28.0], "elements": "Si O Si Si Si O O O O Si O O Si O O O O O Si O O Si O O Si Si O Si O Si O O O O Si O O Si O Si O O O Si Si O Si Si Si O Si O O O Si O O O O O O O O Si O O O O O Si O O Hf O Hf O O O O O O Hf O O O Hf Hf O Hf O O Hf Hf Hf O O Hf O Hf O O Hf Hf Hf O Hf O O O Hf O O Hf Hf Hf O O O O O O Hf O O Hf O O O O O O O O O O Hf O O Hf Hf O O O O O O O Ga O Li Li O Li O Li Li Ga Li", "tags": "00001001110001000001110011011001110110111000011011000011100110111100100022121212221221212222211121112112212222112212212112211122222111111211111111111111111111", "positions_angstrom": [[8.664, 9.329, 6.37], [10.185, 8.838, 6.309], [7.684, 6.596, 6.223], [7.259, 2.282, 8.649], [7.451, 5.167, 17.706], [2.057, 10.131, 6.291], [5.978, 1.662, 7.855], [10.324, 2.957, 12.256], [4.92, 7.831, 14.873], [2.798, 2.406, 9.235], [9.453, 3.037, 5.376], [3.985, 9.291, 7.766], [4.941, 5.082, 6.396], [1.614, 9.166, 10.996], [10.035, 4.465, 7.625], [1.264, 8.725, 8.355], [8.048, 9.364, 7.89], [1.68, 3.224, 8.422], [7.469, 8.053, 8.69], [4.912, 9.627, 10.196], [1.883, 4.482, 12.27], [3.384, 0.806, 13.684], [6.226, 5.941, 5.88], [8.746, 0.332, 5.76], [5.302, 4.447, 9.392], [5.404, 7.107, 13.506], [8.416, 2.32, 7.534], [7.984, 0.839, 11.418], [4.188, 3.214, 9.496], [5.539, 1.998, 6.31], [4.389, 0.881, 6.039], [8.843, 5.788, 11.162], [9.491, 0.284, 11.527], [7.662, 1.393, 9.923], [3.386, 0.126, 7.081], [2.003, 2.305, 10.699], [0.424, 4.44, 10.104], [2.026, 5.938, 6.244], [6.89, 10.207, 11.844], [5.341, 9.698, 11.746], [6.86, 3.787, 9.088], [6.88, 1.986, 5.387], [7.811, 8.13, 5.622], [4.512, 8.522, 9.068], [0.859, 4.606, 8.539], [8.573, 4.248, 13.747], [9.063, 2.777, 13.312], [1.22, 8.806, 6.733], [1.033, 3.491, 11.318], [5.53, 5.323, 10.652], [9.922, 4.499, 5.996], [8.8, 5.603, 5.601], [1.813, 5.718, 7.845], [5.887, 7.891, 8.549], [9.485, 7.213, 10.826], [6.606, 10.274, 16.973], [4.402, 0.22, 12.561], [4.932, 5.23, 8.0], [3.539, 5.602, 5.778], [4.622, 5.723, 13.303], [3.619, 2.395, 13.864], [0.9, 5.006, 5.48], [3.252, 7.622, 9.615], [1.674, 8.121, 9.781], [8.246, 8.043, 10.089], [2.526, 5.104, 15.195], [4.967, 3.49, 6.086], [1.839, 7.519, 5.991], [0.409, 7.068, 9.993], [8.409, 1.913, 5.963], [7.998, 6.759, 7.838], [3.024, 1.074, 8.324], [6.17, 5.262, 21.098], [7.281, 3.512, 20.807], [1.992, 0.293, 18.351], [10.002, 0.009, 20.61], [0.832, 1.773, 19.009], [7.612, 1.763, 22.621], [8.374, 3.84, 17.818], [4.803, 1.759, 22.573], [10.002, 3.505, 20.606], [3.505, 0.009, 22.196], [1.859, 0.406, 13.384], [2.033, 0.008, 20.804], [7.283, 0.014, 20.808], [4.907, 0.749, 16.821], [0.918, 1.759, 21.087], [1.364, 8.807, 18.963], [0.92, 8.759, 21.089], [2.361, 8.76, 22.619], [2.36, 1.762, 22.613], [8.757, 3.509, 22.194], [0.919, 5.258, 21.088], [10.235, 3.416, 18.414], [6.182, 4.979, 18.75], [9.896, 9.55, 14.274], [6.17, 8.763, 21.096], [6.994, 6.753, 13.516], [9.932, 7.637, 18.377], [9.769, 8.964, 16.742], [4.754, 0.012, 20.613], [3.325, 8.502, 15.728], [1.883, 5.249, 17.055], [8.757, 0.011, 22.196], [7.614, 5.26, 22.624], [0.412, 9.801, 12.456], [10.055, 1.76, 22.566], [4.804, 5.26, 22.572], [2.032, 7.009, 20.806], [6.167, 1.762, 21.097], [8.472, 8.94, 18.934], [0.575, 6.814, 16.884], [3.506, 7.008, 22.198], [3.503, 3.509, 22.196], [10.004, 0.356, 15.837], [10.0, 7.008, 20.606], [4.803, 8.759, 22.569], [1.321, 0.379, 16.544], [2.36, 5.259, 22.618], [3.613, 9.587, 17.567], [6.297, 1.672, 19.01], [8.759, 7.009, 22.197], [7.613, 8.765, 22.623], [9.009, 1.253, 17.435], [4.823, 3.343, 18.448], [0.613, 5.195, 18.945], [4.752, 7.01, 20.613], [10.055, 5.257, 22.563], [4.752, 3.509, 20.614], [2.032, 3.511, 20.801], [10.055, 8.754, 22.565], [5.216, 8.194, 12.318], [9.422, 1.87, 14.608], [5.649, 8.565, 18.978], [3.618, 1.564, 18.216], [3.283, 4.346, 13.633], [0.741, 3.646, 16.803], [7.282, 7.013, 20.813], [7.726, 0.221, 18.54], [3.809, 7.974, 18.886], [3.352, 4.519, 18.18], [8.307, 6.493, 18.027], [7.854, 2.082, 12.462], [1.749, 8.19, 14.704], [9.45, 6.685, 14.527], [3.902, 0.068, 15.134], [3.387, 7.057, 17.238], [7.95, 5.682, 14.721], [9.872, 8.03, 12.157], [8.455, 4.938, 9.468], [7.629, 2.636, 16.507], [5.53, 2.606, 16.658], [8.546, 8.127, 13.488], [6.953, 5.262, 16.166], [7.087, 8.005, 17.979], [6.987, 5.639, 11.709], [0.04, 7.871, 15.358], [9.843, 5.575, 12.896]]}, "structure_after_r2SCAN": {"cell_angstrom": [10.5, 10.5, 28.0], "elements": "Si O Si Si Si O O O O Si O O Si O O O O O Si O O Si O O Si Si O Si O Si O O O O Si O O Si O Si O O O Si Si O Si Si Si O Si O O O Si O O O O O O O O Si O O O O O Si O O Hf O Hf O O O O O O Hf O O O Hf Hf O Hf O O Hf Hf Hf O O Hf O Hf O O Hf Hf Hf O Hf O O O Hf O O Hf Hf Hf O O O O O O Hf O O Hf O O O O O O O O O O Hf O O Hf Hf O O O O O O O Ga O Li Li O Li O Li Li Ga Li", "tags": "00001001110001000001110011011001110110111000011011000011100110111100100022121212221221212222211121112112212222112212212112211122222111111211111111111111111111", "positions_angstrom": [[8.664, 9.329, 6.37], [10.185, 8.838, 6.309], [7.684, 6.596, 6.223], [7.259, 2.282, 8.649], [7.362, 5.278, 17.656], [2.057, 10.131, 6.291], [5.978, 1.662, 7.855], [10.335, 3.019, 12.274], [4.885, 7.91, 14.874], [2.799, 2.41, 9.236], [9.453, 3.037, 5.376], [3.985, 9.291, 7.766], [4.941, 5.082, 6.396], [1.623, 9.196, 10.981], [10.035, 4.465, 7.625], [1.264, 8.725, 8.355], [8.048, 9.364, 7.89], [1.68, 3.224, 8.422], [7.469, 8.053, 8.69], [4.917, 9.645, 10.18], [1.898, 4.549, 12.228], [3.381, 0.896, 13.629], [6.226, 5.941, 5.88], [8.746, 0.332, 5.76], [5.304, 4.448, 9.39], [5.397, 7.189, 13.514], [8.416, 2.32, 7.534], [7.987, 0.875, 11.408], [4.192, 3.214, 9.497], [5.539, 1.998, 6.31], [4.389, 0.881, 6.039], [8.85, 5.815, 11.162], [9.497, 0.327, 11.525], [7.67, 1.385, 9.905], [3.386, 0.126, 7.081], [2.002, 2.331, 10.705], [0.411, 4.449, 10.096], [2.026, 5.938, 6.244], [6.888, 10.252, 11.846], [5.335, 9.757, 11.73], [6.86, 3.788, 9.083], [6.88, 1.986, 5.387], [7.811, 8.13, 5.622], [4.512, 8.522, 9.068], [0.859, 4.606, 8.539], [8.535, 4.332, 13.696], [9.036, 2.86, 13.279], [1.22, 8.806, 6.733], [1.04, 3.529, 11.314], [5.544, 5.329, 10.648], [9.922, 4.499, 5.996], [8.8, 5.603, 5.601], [1.813, 5.718, 7.845], [5.887, 7.891, 8.549], [9.494, 7.237, 10.825], [6.537, 10.403, 16.926], [4.402, 0.313, 12.51], [4.932, 5.23, 8.0], [3.539, 5.602, 5.778], [4.645, 5.788, 13.31], [3.625, 2.482, 13.813], [0.9, 5.006, 5.48], [3.255, 7.623, 9.622], [1.681, 8.132, 9.782], [8.252, 8.055, 10.085], [2.477, 5.146, 15.148], [4.967, 3.49, 6.086], [1.839, 7.519, 5.991], [0.423, 7.078, 10.006], [8.409, 1.913, 5.963], [7.998, 6.759, 7.838], [3.024, 1.074, 8.324], [6.067, 5.395, 21.047], [7.178, 3.646, 20.757], [1.916, 0.428, 18.308], [9.9, 0.143, 20.559], [0.754, 1.904, 18.961], [7.509, 1.896, 22.571], [8.269, 3.944, 17.805], [4.7, 1.893, 22.523], [9.899, 3.638, 20.555], [3.402, 0.143, 22.146], [1.859, 0.488, 13.33], [1.93, 0.142, 20.754], [7.18, 0.148, 20.757], [4.84, 0.875, 16.79], [0.815, 1.892, 21.036], [1.282, 8.938, 18.917], [0.817, 8.893, 21.039], [2.258, 8.894, 22.569], [2.258, 1.895, 22.562], [8.654, 3.643, 22.144], [0.817, 5.392, 21.037], [10.14, 3.534, 18.367], [6.084, 5.12, 18.688], [9.887, 9.63, 14.246], [6.068, 8.897, 21.045], [6.99, 6.862, 13.51], [9.85, 7.751, 18.332], [9.692, 9.075, 16.704], [4.651, 0.146, 20.563], [3.286, 8.624, 15.683], [1.787, 5.354, 16.983], [8.654, 0.145, 22.146], [7.511, 5.394, 22.573], [0.425, 9.844, 12.435], [9.952, 1.894, 22.515], [4.701, 5.394, 22.522], [1.929, 7.143, 20.755], [6.064, 1.896, 21.046], [8.389, 9.056, 18.889], [0.517, 6.949, 16.847], [3.403, 7.142, 22.147], [3.4, 3.643, 22.146], [9.93, 0.459, 15.813], [9.897, 7.142, 20.555], [4.701, 8.892, 22.519], [1.249, 0.508, 16.504], [2.258, 5.393, 22.568], [3.537, 9.721, 17.529], [6.205, 1.789, 18.962], [8.657, 7.143, 22.147], [7.511, 8.899, 22.572], [8.938, 1.358, 17.411], [4.719, 3.47, 18.391], [0.521, 5.313, 18.898], [4.65, 7.143, 20.562], [9.952, 5.391, 22.512], [4.65, 3.643, 20.564], [1.93, 3.645, 20.75], [9.953, 8.888, 22.515], [5.181, 8.268, 12.329], [9.348, 1.958, 14.587], [5.559, 8.703, 18.926], [3.534, 1.701, 18.176], [3.285, 4.425, 13.597], [0.612, 3.78, 16.739], [7.179, 7.146, 20.762], [7.637, 0.338, 18.504], [3.714, 8.107, 18.838], [3.248, 4.638, 18.121], [8.226, 6.604, 17.965], [7.852, 2.151, 12.408], [1.726, 8.273, 14.658], [9.441, 6.758, 14.512], [3.877, 0.17, 15.088], [3.302, 7.188, 17.2], [7.938, 5.763, 14.692], [9.881, 8.069, 12.148], [8.436, 4.977, 9.447], [7.532, 2.758, 16.457], [5.438, 2.736, 16.611], [8.532, 8.196, 13.453], [6.897, 5.336, 16.104], [7.009, 8.109, 17.959], [6.992, 5.655, 11.718], [0.002, 7.991, 15.318], [9.866, 5.638, 12.902]]}, "run_times": ["melt and quench of 2 cells with the learned potential PET-MAD, 64 runs (158 atoms): 2,067 to 6,569 s each on 4 vCPUs (AMD EPYC, Intel Xeon).", "r²SCAN relaxation, 126 runs (158 atoms): 96 to 869 s each on 16 vCPUs (AMD EPYC, Intel Xeon).", "HSE06 single point, 4 runs (158 atoms): 362 to 880 s each on 16 vCPUs (AMD EPYC, Intel Xeon)."]}